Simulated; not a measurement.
{"formula": "BiVO4", "space_group": "I4_1/amd", "property": "lattice thermal conductivity", "of": {"temperature_K": 600}, "method": {"name": "the phonons' Boltzmann equation with three-phonon, four-phonon and isotope scattering, and wave-like tunnelling between branches, on forces from r²SCAN", "program": "The DFT code, phono3py 4.13 and FourPhonon 1.3, with our own scripts for the force constants", "known_error": "In our tests near 300 K, some in PBEsol, crystals that were too anharmonic for this method or had imaginary modes came out at 0.3 to 4 times the measured value."}, "notes": ["Wavevectors q are in the reciprocal axes of the conventional cell.", "The vibrations are calculated without spin–orbit coupling, which can shift them with such heavy atoms.", "The remaining notes are on the crystal's structure and ground state.", "With spin–orbit coupling a gap in r²SCAN is usually too narrow, so it needn't be nearer the real one than the gap without."], "caution": "Some of these results are doubtful; see the notes after them.", "structure": {"origin_choice": 2, "cell": {"a": 7.303, "c": 6.441}, "sites": [["Bi", "4a", 0, 0.75, 0.125], ["V", "4b", 0, 0.25, 0.375], ["O", "16h", 0, 0.0689, 0.2059]], "relaxed_in": "r²SCAN", "starting_structure": "a measured one from the Crystallography Open Database"}, "values": {"conductivity_W_per_m_K": null}, "ground_state": {"method": "r²SCAN", "program": "dft", "energy_above_hull_meV_per_atom": 0, "magnetic_order": "none"}, "notes_on_the_results": {"notes": ["The conductivity isn't settled, since at 600 K the calculated widths of its phonons are on average 14.8% of their frequencies, and we trust this perturbation theory only up to 8%. Without four-phonon scattering, whose calculated rates are unsure once they are so high, the mean width would be 9.4%. The fitted force constants give no imaginary phonon.", "The solution itself came to 1.23 W/(m K), as a mean over directions. That and the figures below may be far off, and count as no values. In our tests, crystals that were too anharmonic mostly came out at 0.4 to 0.9 times their measured conductivities, but CuI at 4 times. The force constants were fitted to the forces in 76 randomly displaced supercells, with Born charges found by perturbation theory with r²SCAN.", "By direction, the solution came to 1.08 W/(m K) in the plane of a and b, and 1.52 along c.", "The heat capacity is 2.67 MJ/(m³ K). In displacements as large as classical thermal motion's, the cubic forces are 20% of the harmonic ones. The strongest bonds set that figure, which says little of a loosely held atom. Over all the modes, most of which carry little heat, the phonons' widths are on average 14.8% of their frequencies, and would be 9.4% without four-phonon scattering. Four-phonon collisions make 31% of the scattering of those that carry the heat.", "Half of the heat is carried by phonons below 90 cm⁻¹, and nine tenths below 419, in a spectrum that reaches 929 and whose widest gap runs from 463 to 742. Half is carried by free paths of over 0.86 nm, in modes that hold 3.3% of the heat capacity. Half is carried by phonons that are faster than 2.2 km/s, and half by those that live longer than 0.46 ps. These medians follow whichever modes still carry the heat, so more scattering can raise them.", "By frequency, in steps of 100 cm⁻¹ from zero, the shares of the heat are 56, 20, 7, 7, 3, 0, 0 and 3%, with 4% above 800. By branch, counted from the lowest at each wavevector, the first 6 carry 25, 10, 10, 1, 5 and 3%, and the other 30 together 45%.", "These are the 8 modes with the largest shares of the heat on this mesh of 686 wavevectors, each with its number of equivalent wavevectors, its frequency, speed and lifetime, and their joint share: branch 1 at q = (1/7, 0, 1/7), ×8, 20 cm⁻¹, 2.2 km/s, 12 ps, 4.4%; branch 1 at q = (1/7, 0, 0), ×4, 8 cm⁻¹, 1.2 km/s, 47 ps, 2.8%; branch 3 at q = (1/7, 0, 1/7), ×8, 56 cm⁻¹, 5.5 km/s, 1.2 ps, 2.7%; branch 3 at q = (1/7, 0, 0), ×4, 36 cm⁻¹, 5.1 km/s, 2.4 ps, 2.5%; branch 2 at q = (1/7, 0, 0), ×4, 16 cm⁻¹, 2.3 km/s, 12 ps, 2.5%; branch 3 at q = (0, 0, 1/7), ×2, 49 cm⁻¹, 6.4 km/s, 2.1 ps, 2.0%; branch 1 at q = (1/7, 1/7, 0), ×4, 22 cm⁻¹, 2.3 km/s, 9.6 ps, 1.7%; branch 1 at q = (2/7, 0, 1/7), ×8, 24 cm⁻¹, 1.8 km/s, 7.9 ps, 1.5%. The modes nearest Γ also stand for the longer waves that the mesh misses, so their shares, and those of the lowest frequencies, depend on the mesh. The four-phonon rates are sampled at random, so the lifetime and share of a mode that is scattered mostly that way can be far off.", "It would be 27% higher without four-phonon scattering, the same with one isotope of each element, and the same by relaxation times. Tunnelling between modes gives 49% of it, or 0.60 W/(m K), which is left out of the shares of the heat above. Tunnelling isn't calculated again for any figure in grains, with one isotope or without four-phonon scattering. Our own correction for the longest sound waves, which phono3py's mesh samples poorly, gives 5% of the conductivity. In grains of 100 nm, whose walls scatter every phonon, it is 1.18 W/(m K), or 96% as much.", "At 600 K its phonons are strongly damped. Heat then also shifts their frequencies, which is left out, and can change the value by a third or more.", "A separate calculation of its harmonic spectrum, by frozen waves, found no imaginary mode at its own wavevectors.", "The remaining notes are on the crystal's structure and ground state.", "Without spin–orbit coupling, a wide gap in r²SCAN of an oxide of Bi is typically within about 10% of the measured edge of absorption."]}, "run_times": {"this_property": ["Drawing of randomly displaced supercells: 1 s on 4 vCPUs (AMD EPYC).", "r²SCAN single point, 66 runs: from 11 s (36 atoms, 4 k-points) to 36 s (48 atoms, 2×2×2 k-mesh) on 4 vCPUs (AMD EPYC), summing to 23 min.", "r²SCAN single point, 14 runs (60 atoms): from 10 s to 16 s (both of those: 2×2×2 k-mesh) on 16 vCPUs (AMD EPYC), summing to 3.0 min.", "r²SCAN DFPT permittivity and Born charges with their ground state (12 atoms, 5×5×5 k-mesh, 5×5×5 k-mesh for the density and further k-points of its own for the field's response): 11 s on 16 vCPUs (AMD EPYC).", "phono3py and FourPhonon, phonon Boltzmann transport with three-phonon scattering and randomly sampled four-phonon processes, after a fit of force constants to given forces (12 atoms, 686 three-phonon q-points): 2.4 min on 16 vCPUs (Intel Xeon).", "Together these used 3.0 vCPU-hours."]}}